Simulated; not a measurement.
{"formula": "Ag2MnF8", "space_group": "C2/m", "property": "band gap and magnetic moments under pressure", "method": {"name": "r²SCAN+U (U = 1.7 eV on Mn), from cells of slightly less and more volume with the shape and atoms relaxed, at 0 K", "program": "dft", "known_error": "In our tests of r²SCAN on nine mostly stiff crystals without moments, the gap's dE/d ln V was on average 1.0 eV from the measured one and its dE/dP 7 meV per GPa, though a soft crystal's error per GPa can be many times that, and those tests say nothing of a magnet's slopes."}, "notes": ["The remaining notes are on the crystal's structure and ground state.", "r²SCAN+U can choose the wrong magnetic order, or give one to a crystal that really has none."], "caution": "The crystal's structure or ground state is in some doubt; see the notes after the results.", "structure": {"cell": {"a": 8.875, "b": 7.045, "c": 4.638, "beta": 94.54}, "sites": [["Ag", "4i", 0.359, 0, 0.7399], ["Mn", "2a", 0, 0, 0], ["F", "4i", 0.1242, 0, 0.7036], ["F", "4i", 0.412, 0, 0.2536], ["F", "8j", 0.1194, 0.1798, 0.1784]], "relaxed_in": "r²SCAN+U (U = 1.7 eV on Mn)", "starting_structure": "a calculated one from the Alexandria database"}, "values": {"gap_slope_with_pressure_meV_per_GPa": -28.4, "gap_slope_with_log_volume_eV": 1.21, "least_direct_gap_slope_with_log_volume_eV": 1.18, "log_moment_slope_with_log_volume": 0.16, "hydrostatic_bulk_modulus_GPa": 42.6}, "ground_state": {"method": "r²SCAN+U", "program": "dft", "energy_above_hull_meV_per_atom": 39, "band_gap_eV": 0.77, "magnetic_order": "antiferromagnetic"}, "notes_on_the_results": {"notes": ["With 2% less and more volume (steps of 0.02 in ln V), and the shape and atoms relaxed, in the same magnetic order, the pressure changes by +0.93 and −0.78 GPa, which is a bulk modulus of 42.6 GPa. Each 1% of volume changes a by 0.34%, b by 0.15% and c by 0.42%, and the angles too.", "The r²SCAN+U gap changes by −25 meV when squeezed and by +24 meV when stretched, so dE/d ln V is 1.21 eV and dE/dP is −28.4 meV per GPa.", "The least direct gap changes by −25 meV when squeezed and by +23 meV when stretched, so its dE/d ln V is 1.18 eV and its dE/dP is −27.8 meV per GPa.", "The integral of the spin density's size, which is 0.45 μB per atom, changes by −0.33% when squeezed and by +0.32% when stretched, so d ln m/d ln V is 0.16.", "The remaining notes are on the crystal's structure and ground state.", "The crystal has moments on Ag, which has no U, and in our tests on such compounds the gap in r²SCAN+U was typically a third of HSE06's."]}, "run_times": {"this_property": ["r²SCAN+U relaxation in a fixed cell, 9 runs (22 atoms, 144 k-points, spin-polarised): from 22 s (2 steps) to 49 s (5 steps) on 16 vCPUs (AMD EPYC), summing to 5.4 min.", "r²SCAN+U single point with band energies, 3 runs (22 atoms, 144 k-points, spin-polarised): from 17 s (bands at 27 k-points) to 28 s (bands at 56 k-points) on 16 vCPUs (AMD EPYC), summing to 68 s.", "Together these used 1.7 vCPU-hours."]}}